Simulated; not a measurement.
{"formula": "TiNiBe4", "space_group": "F-43m", "property": "relaxed structure and formation energy", "method": {"name": "r²SCAN", "program": "dft", "known_error": "On magnetic metals in our tests, it missed measured formation enthalpies by 0.08 eV per atom and volumes by 2% on average. Its competing phases and elements may have used any of our builds. Put on one zero, their energies agreed within 0.13 meV per atom in nine of ten, but about one magnetic run in fifty ended in another state."}, "notes": ["A learned potential took the relaxation's first steps, and DFT finished it. No distortion of lower symmetry was looked for, except any that an order of spins or orbitals brings, so the crystal may be unstable against one.", "The hull is built from a list of measured and predicted phases of these elements, in the same method. Most of those were relaxed by a learned potential and then loosely by DFT, which in a few left the potential's cell as it was.", "In our tests the cohesive energies of 22 transition metals missed by 0.4 eV per atom on average, and a compound carries its elements' errors in proportion.", "The formation energy is relative to ω-Ti (lower in r²SCAN than its usual form), ferromagnetic fcc Ni and hcp Be.", "Our list of phases has no other structure of this formula, so none was compared.", "r²SCAN can give a metal moments that are too large, or that the real one lacks, and can choose the wrong order."], "caution": "Some of these results are doubtful; see the notes after them.", "values": {"formation_energy_eV_per_atom": -0.257, "energy_above_hull_meV_per_atom": 86, "cohesive_energy_eV_per_atom": 4.35, "band_gap_eV": 0.0, "states_at_fermi_level_per_eV_per_atom": 0.07, "unenhanced_sommerfeld_coefficient_mJ_per_K2_per_mol_of_atoms": 0.17, "density_g_per_cm3": 4.1, "volume_Å3_per_atom": 9.62, "magnetic_order": "ferromagnetic", "kind_of_order_is_decided_in_this_method": true, "net_moment_μB_per_formula_unit": 1.99, "dimensions_of_bonding": 3, "is_polar": false, "nearest_neighbours_Å": {"Be–Be": 2.16, "Ni–Be": 2.54, "Ti–Be": 2.54}, "neighbours": {"Ti": "12 Be at 2.54 Å and 4 Ni at 2.66 Å", "Ni": "12 Be at 2.54 Å and 4 Ti at 2.66 Å", "Be": "6 Be (3 at 2.16 and 3 at 2.18 Å), 3 Ti at 2.54 Å and 3 Ni at 2.54 Å [icosahedron]"}, "lowest_mixture_of_other_formulas": [{"formula": "TiNi2Be3", "space_group": "Pmn2_1", "share_of_atoms": 0.45, "formation_energy_eV_per_atom": -0.461, "structure_is_from": "our own calculations"}, {"formula": "Ti2NiBe16", "space_group": "R3m", "share_of_atoms": 0.317, "formation_energy_eV_per_atom": -0.251, "structure_is_from": "Alexandria"}, {"formula": "TiBe3", "space_group": "R-3m", "share_of_atoms": 0.233, "formation_energy_eV_per_atom": -0.238, "structure_is_from": "the Materials Project"}], "energy_above_that_mixture_meV_per_atom": 86}, "structure": {"cell": {"a": 6.136}, "sites": [["Ti", "4a", 0, 0, 0], ["Ni", "4c", 0.25, 0.25, 0.25], ["Be", "16e", 0.6256, 0.6256, 0.6256]], "relaxed_in": "r²SCAN", "before_relaxation": {"source": "a calculated one from the Alexandria database", "space_group": "F-43m", "cell": {"a": 6.159}, "sites": [["Ti", "4a", 0, 0, 0], ["Ni", "4c", 0.25, 0.25, 0.25], ["Be", "16e", 0.6255, 0.6255, 0.6255]]}}, "notes_on_the_results": {"notes": ["The states at the Fermi level are averaged over about 0.1 eV. Its bands overlap so little that this average may be what gives it most of them, so they and the Sommerfeld coefficient are only rough.", "It has no gap, as the valence and conduction bands overlap, by at least 0.12 eV."]}, "run_times": {"relaxation_and_ground_state": ["The learned potential PET-OMat, first guess at the structure, which DFT may not use (6 atoms): 8 s on 4 vCPUs (AMD EPYC).", "r²SCAN single point, 11 runs: from 4 s (6 atoms, 8×8×8 k-mesh, light settings) to 30 s (12 atoms, 256 k-points, spin-polarised, light settings) on 4 vCPUs (Intel Xeon), summing to 2.4 min.", "r²SCAN single point, 3 runs (spin-polarised): from 13 s (12 atoms, 864 k-points) to 25 s (24 atoms, 128 k-points, light settings) on 16 vCPUs (Intel Xeon), summing to 53 s.", "r²SCAN relaxation (6 atoms, 7×7×7 k-mesh, spin-polarised, 5 steps): 9 s on 4 vCPUs (Intel Xeon).", "r²SCAN relaxation, 2 runs (12 atoms, 392 k-points, spin-polarised, 6 steps): 17 s each on 16 vCPUs (Intel Xeon).", "r²SCAN single point with band energies, 4 runs (6 atoms, 12×12×12 k-mesh, spin-polarised): from 12 s (bands at 3 k-points) to 17 s (bands at 132 k-points) on 4 vCPUs (Intel Xeon), summing to 55 s.", "r²SCAN single point with band energies (6 atoms, 12×12×12 k-mesh, bands at 414 k-points, spin-polarised): 11 s on 16 vCPUs (Intel Xeon).", "Together these used 41 vCPU-minutes."]}}